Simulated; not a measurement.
{"formula": "InGaAs2", "space_group": "I-42d", "property": "core-level shift in X-ray photoemission", "of": {"line": "In 3d", "reference": "indium, in space group 139"}, "method": {"name": "r²SCAN without spin–orbit coupling, with a core electron taken out of one atom in a supercell of 64 atoms, and the valence electrons relaxed (ΔSCF). Our own script subtracts the reference crystal's result", "program": "VASP 6.6.1, with our DFT code and pydefect 0.10.1 for a charged supercell's images", "known_error": "In our tests on 31 lines of mostly covalent crystals with a gap and no oxygen or halogen, it missed the measured shifts by 0.3 eV on average, usually too high, and by about 0.9 in diamond, AlN and ZnS, while in ionic oxides most shifts were about 1 eV too high."}, "notes": ["The hole leaves the supercell charged. The screening part includes a correction of +0.14 eV for its periodic images, with the electrons' permittivity of 12.2 to 12.3 that our DFT code gives in r²SCAN.", "Counted from the valence band's top, as the known error's measurements of such crystals are too, a shift tells as much of that top as of the atom's charge. Counted from the Fermi level, as most spectra are, the line would lie higher by up to that top's real distance from the conduction band. The top is r²SCAN's, whose error differs between kinds of state, so a small shift between two crystals with unlike tops may be the functional's.", "A positive shift is a higher binding energy than the reference's. The initial-state part is from the level's depth in the ground state, and the screening part is positive where the hole is screened less well than in the reference. Satellites, vibrations and surfaces are left out.", "The level's depth is from the crystal's own cell, and the screening part from two runs of the supercell with the same settings, with the hole and without. There the hole's atom is a species of its own, and the others may have softer PAW files.", "The reference was calculated at its measured structure.", "The remaining notes are on the crystal's structure and ground state.", "Only estimates put some other structures of this formula higher, so one may still be lower. They rest partly on a stored DFT result in VASP's r²SCAN+rVV10, shifted by a fit to the scale of our DFT code's r²SCAN+rVV10, and partly on a structure that a learned potential relaxed, and DFT didn't."], "caution": "The crystal's structure or ground state is in some doubt; see the notes after the results.", "values": {"binding_energy_from_the_valence_band_top_eV": 443.99, "binding_energy_shift_eV": 0.09, "initial_state_part_eV": -0.44, "screening_part_eV": 0.53, "counted_from": "the valence band's top", "reference_counted_from": "the Fermi level"}, "structure": {"cell": {"a": 5.875, "c": 11.654}, "sites": [["In", "4a", 0, 0, 0], ["Ga", "4b", 0, 0, 0.5], ["As", "8d", 0.2757, 0.25, 0.125]], "relaxed_in": "r²SCAN+rVV10", "starting_structure": "a calculated one from the Alexandria database"}, "ground_state": {"method": "r²SCAN+rVV10", "program": "our DFT code", "energy_above_hull_meV_per_atom": 8, "magnetic_order": "none"}, "notes_on_the_results": {"notes": ["The remaining notes are on the crystal's structure and ground state.", "At its size, the gap in r²SCAN+rVV10 is typically 20 to 40% too narrow, by our tests, and can be under half the real one."]}, "run_times": {"this_property": ["Our DFT code, r²SCAN DFPT permittivity and Born charges with their ground state (8 atoms, 144 k-points, further k-points of its own for the field's response): 78 s on 16 vCPUs (AMD EPYC).", "pydefect, image-charge correction: 2 s on 4 vCPUs (AMD EPYC).", "Its runs, timed or not, include those on its reference."]}}